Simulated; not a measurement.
{"formula": "Zr2Re", "space_group": "P4_2/mnm", "property": "Bader charges", "method": {"name": "r²SCAN, with Bader's analysis of the density", "program": "our DFT code", "known_error": "In our tests on over 100 crystals, our DFT code's and VASP's mean charges of an element differed by 0.01 e in the median, and by about 0.3 e at most, in perchlorates, where our DFT code's match a calculation with all the electrons."}, "notes": ["Sites are numbered by element in the order of the structure's list, and are given only where an element's atoms differ by 0.05 e or more.", "A Bader charge is not an oxidation state: in a salt it's usually smaller, and in an alloy it also counts how the atoms share the space.", "Our own script averages the atoms' charges, and gives any maximum of the density on a bond between two like atoms of a non-metal or metalloid to those atoms.", "Electrons between the atoms, as in an electride, count as an atom's unless the density has a maximum there.", "The values leave out spin–orbit coupling.", "The remaining notes are on the crystal's structure and ground state.", "A real form can lie above another if it is made at high pressure or temperature. DFT can also misrank two forms, as r²SCAN puts rutile above anatase, and hcp Co above bcc."], "structure": {"cell": {"a": 10.199, "c": 5.658}, "sites": [["Zr", "4f", 0.3982, 0.3982, 0], ["Zr", "8i", 0.1296, 0.4675, 0], ["Zr", "8j", 0.1836, 0.1836, 0.2507], ["Re", "2a", 0, 0, 0], ["Re", "8i", 0.0666, 0.7537, 0]], "relaxed_in": "r²SCAN", "starting_structure": "a calculated one from the Materials Project"}, "values": {"mean_charges_e": {"Zr": 0.87, "Re": -1.75}, "charges_of_unlike_sites_e": {"Zr1": 0.74, "Zr2": 0.87, "Zr3": 0.95, "Re1": -1.09, "Re2": -1.91}, "mean_basin_volumes_Å3": {"Zr": 16.7, "Re": 25.4}}, "ground_state": {"method": "r²SCAN", "program": "our DFT code", "energy_above_hull_meV_per_atom": 105, "magnetic_order": "none"}, "notes_on_the_results": {"notes": ["The remaining notes are on the crystal's structure and ground state.", "Another structure of this formula, one from Alexandria in space group Cmcm, lies 65 meV per atom below the crystal."]}, "run_times": {"this_property": ["Our DFT code, r²SCAN single point with Bader charges (30 atoms, 160 k-points): 41 s on 16 vCPUs (AMD EPYC)."]}}